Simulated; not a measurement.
{"formula": "ErMn2O5", "space_group": "Pbam", "property": "phonon spectrum", "method": {"name": "harmonic phonons by finite displacements in r²SCAN+U", "program": "Our DFT code for the forces and phonopy 4.13 for the interpolation, with our own scripts for the force constants and sums", "known_error": "In our tests of r²SCAN on magnetic insulators, mostly with a U, the highest optical frequency at Γ, without any longitudinal shift, was typically 1% from the measured one and at worst 35% (17 crystals), and the entropy, which lacks the spins' part, up to 22% too low (4)."}, "notes": ["The force constants are from frozen waves at 8 distinct wavevectors, on a superlattice that is at least 11 Å across.", "Its magnetic state has less symmetry than its space group, as has any distortion that comes with it, which can split modes, and where it makes two kinds of one named point, the softer is listed.", "The LO–TO splitting is from Born charges and ε∞ found by perturbation theory in our DFT code with PBEsol+U, on the crystal as relaxed in PBEsol+U, with a U of 3.9 eV on Mn, so the longitudinal modes and the highest frequency are less sure than the rest.", "The optical frequencies at Γ are without the shift of the longitudinal modes.", "The sums over the modes are given whether or not the crystal survives to each temperature, and leave out anharmonicity, thermal expansion and the spins' part.", "The sums also lack the part of the 4f electrons that are held in the core.", "An instability between the calculated wavevectors could be missed, as could a weak one to a uniform strain.", "The Debye temperature is that of a Debye spectrum with the same mean frequency, and can lie far from the usual one, which rests on the sound waves.", "The dispersion's lines are in the reciprocal axes of the conventional cell, and run from Γ up to the wave that doubles the primitive cell. A point with * is interpolated, which is least sure for the lowest branches, and can make a real mode imaginary. At ζ = 0 the longitudinal modes have their shift for that direction. Only the lowest and the highest modes are listed, and … stands for the rest.", "Wavevectors q are in the reciprocal axes of the conventional cell.", "Our tests of these vibrations against measurement had no crystal with a partly filled 4f shell in the core.", "The remaining notes are on the crystal's structure and ground state.", "Er is calculated as trivalent, with its 4f electrons held in the core, so their moment and levels are left out. Its PAW file is pslibrary's, regenerated with an added f projector that was set by agreement with VASP.", "In our tests on oxides, the gap in r²SCAN with a U missed measured ones by 0.5 eV on average, and was about as often too wide as too narrow.", "r²SCAN+U can choose the wrong magnetic order, or give one to a crystal that really has none."], "structure": {"cell": {"a": 7.182, "b": 8.44, "c": 5.674}, "sites": [["Er", "4g", 0.1361, 0.3291, 0], ["Mn", "4e", 0, 0, 0.2538], ["Mn", "4h", 0.0862, 0.6514, 0.5], ["O", "4f", 0, 0.5, 0.2692], ["O", "4g", 0.1642, 0.0573, 0], ["O", "4h", 0.1509, 0.0693, 0.5], ["O", "8i", 0.1078, 0.7939, 0.2405]], "relaxed_in": "r²SCAN+U (U = 1.7 eV on Mn)", "starting_structure": "a measured one from the Crystallography Open Database"}, "values": {"has_imaginary_modes": false, "highest_frequency_cm-1": 733, "optical_frequencies_at_gamma_cm-1": [95, 106, 108, 110, 113, 116, 141, 142, 143, 150, 154, 158, 163, 166, 173, 194, 211, 214, 217, 217, 221, 229, 242, 244, 244, 258, 260, 262, 268, 280, 294, 302, 306, 315, 317, 328, 329, 335, 338, 348, 352, 355, 359, 368, 384, 399, 425, 441, 444, 450, 457, 457, 458, 464, 467, 469, 475, 478, 482, 491, 491, 500, 503, 509, 513, 518, 526, 529, 536, 536, 548, 550, 560, 568, 568, 572, 573, 577, 593, 601, 607, 620, 635, 638, 640, 648, 649, 649, 682, 695, 699, 718, 726], "highest_longitudinal_frequency_at_gamma_cm-1": 731, "frequencies_at_zone_boundary_cm-1": {"q = (0, 1/2, 0)": [63, 63, 73, 73, 112, 112, 116, 117, 124, 124, 141, 142, 144, 144, 153, 153, 175, 177, 188, 188, 217, 217, 226, 226, 232, 232, 254, 257, 264, 264, 268, 270, 288, 289, 290, 290, 314, 314, 331, 331, 340, 341, 344, 344, 354, 355, 382, 384, 413, 415, 439, 441, 450, 451, 453, 454, 475, 475, 475, 476, 479, 479, 491, 493, 507, 507, 514, 520, 533, 534, 539, 539, 553, 555, 562, 562, 562, 563, 571, 571, 585, 585, 619, 622, 628, 630, 640, 641, 650, 652, 679, 684, 710, 710, 727, 730], "q = (1/2, 0, 0)": [74, 74, 76, 76, 102, 102, 117, 117, 117, 117, 148, 148, 152, 152, 162, 162, 175, 175, 201, 201, 210, 210, 215, 215, 232, 232, 245, 245, 260, 260, 266, 266, 292, 292, 300, 300, 319, 319, 335, 335, 339, 339, 354, 354, 358, 358, 382, 382, 423, 423, 443, 443, 456, 456, 460, 460, 465, 465, 470, 470, 478, 478, 488, 488, 503, 503, 509, 509, 534, 534, 534, 534, 542, 542, 548, 548, 568, 568, 579, 579, 593, 593, 605, 605, 630, 630, 646, 646, 651, 651, 671, 671, 696, 696, 729, 729], "q = (0, 0, 1/2)": [83, 95, 108, 110, 110, 115, 120, 121, 130, 133, 134, 144, 150, 152, 160, 165, 185, 198, 201, 207, 208, 219, 225, 229, 237, 238, 245, 252, 260, 263, 275, 296, 296, 296, 298, 302, 310, 320, 322, 325, 326, 343, 347, 348, 354, 358, 377, 387, 391, 397, 412, 427, 449, 453, 459, 465, 474, 478, 478, 482, 488, 492, 495, 497, 513, 517, 523, 527, 531, 531, 533, 533, 537, 539, 549, 556, 577, 584, 596, 601, 608, 608, 611, 616, 627, 628, 635, 636, 648, 663, 676, 678, 684, 704, 716, 728], "q = (1/2, 1/2, 0)": [84, 84, 95, 95, 96, 96, 99, 99, 141, 141, 146, 146, 147, 147, 164, 164, 165, 165, 192, 192, 208, 208, 217, 217, 234, 234, 258, 258, 261, 261, 264, 264, 295, 295, 299, 299, 306, 306, 334, 334, 336, 336, 340, 340, 365, 365, 389, 389, 410, 410, 440, 440, 451, 451, 454, 454, 472, 472, 479, 479, 484, 484, 491, 491, 506, 506, 510, 510, 531, 531, 537, 537, 556, 556, 559, 559, 570, 570, 578, 578, 597, 597, 605, 605, 620, 620, 643, 643, 651, 651, 668, 668, 701, 701, 731, 731], "q = (0, 1/2, 1/2)": [93, 94, 109, 109, 117, 117, 120, 121, 121, 121, 142, 142, 155, 155, 164, 168, 179, 181, 196, 197, 215, 215, 225, 226, 247, 248, 254, 256, 262, 264, 293, 295, 297, 297, 303, 303, 316, 316, 322, 323, 328, 328, 337, 338, 362, 363, 374, 378, 389, 390, 422, 424, 456, 459, 460, 461, 475, 476, 486, 487, 491, 494, 498, 498, 504, 505, 526, 527, 534, 536, 538, 538, 540, 542, 556, 556, 573, 574, 591, 595, 602, 603, 612, 612, 615, 616, 650, 650, 657, 665, 672, 672, 703, 705, 709, 717], "q = (1/2, 1/2, 1/2)": [97, 97, 106, 106, 108, 108, 111, 111, 129, 129, 134, 134, 161, 161, 167, 167, 189, 189, 196, 196, 204, 204, 233, 233, 245, 245, 252, 252, 267, 267, 289, 289, 303, 303, 307, 307, 308, 308, 317, 317, 344, 344, 347, 347, 354, 354, 366, 366, 391, 391, 420, 420, 458, 458, 464, 464, 475, 475, 486, 486, 494, 494, 499, 499, 501, 501, 511, 511, 536, 536, 538, 538, 543, 543, 557, 557, 581, 581, 598, 598, 604, 604, 606, 606, 620, 620, 655, 655, 663, 663, 673, 673, 692, 692, 706, 706], "q = (1/2, 0, 1/2)": [98, 98, 106, 106, 109, 109, 111, 111, 114, 114, 139, 139, 154, 154, 183, 183, 195, 195, 198, 198, 210, 210, 225, 225, 236, 236, 251, 251, 267, 267, 282, 282, 296, 296, 303, 303, 305, 305, 333, 333, 334, 334, 352, 352, 368, 368, 369, 369, 390, 390, 418, 418, 453, 453, 462, 462, 475, 475, 481, 481, 488, 488, 503, 503, 507, 507, 510, 510, 532, 532, 542, 542, 547, 547, 554, 554, 572, 572, 586, 586, 608, 608, 624, 624, 625, 625, 642, 642, 658, 658, 674, 674, 697, 697, 707, 707]}, "dispersion_cm-1": {"(ζ, 0, 0)": {"ζ = 0": [0, 0, 0, 95, 106, 108, 111, 113, 116, 141, 142, 143, 154, 158, 163, 166, 169, "…", 682, 695, 702, 718, 731], "ζ = 1/4*": [40, 41, 62, 98, 100, 101, 108, 111, 119, 140, 144, 145, 152, 160, 162, "…", 678, 695, 699, 723, 731], "ζ = 1/2": [74, 74, 76, 76, 102, 102, 117, 117, 117, 117, 148, 148, 152, 152, 162, 162, 175, 175, 201, 201, 210, 210, 215, 215, 232, 232, 245, 245, 260, 260, "…", 646, 646, 651, 651, 671, 671, 696, 696, 729, 729]}, "(0, ζ, 0)": {"ζ = 0": [0, 0, 0, 95, 106, 108, 110, 113, 116, 141, 142, 143, 150, 154, 158, 165, 172, "…", 694, 699, 703, 719, 726], "ζ = 1/4*": [34, 38, 70, 85, 99, 110, 111, 114, 117, 135, 139, 141, 150, 150, 160, 162, "…", 687, 707, 707, 722, 729], "ζ = 1/2": [63, 63, 73, 73, 111, 112, 116, 117, 124, 124, 141, 142, 144, 144, 153, 153, "…", 684, 710, 710, 727, 730]}, "(0, 0, ζ)": {"ζ = 0": [0, 0, 0, 95, 106, 108, 110, 113, 116, 141, 142, 143, 150, 158, 161, 163, 166, "…", 695, 699, 701, 718, 726], "ζ = 1/4*": [52, 56, 101, 102, 108, 109, 111, 112, 117, 139, 145, 147, 151, 156, 161, "…", 687, 690, 711, 714, 722], "ζ = 1/2": [83, 95, 108, 110, 110, 115, 120, 121, 130, 133, 133, 144, 150, 152, 160, "…", 678, 684, 704, 716, 728]}}, "density_of_states": {"bin_width_cm-1": 40, "percent_of_modes": [0, 1, 7, 6, 6, 7, 6, 7, 7, 4, 3, 8, 8, 8, 6, 5, 6, 3, 1]}, "mean_frequency_cm-1": 390, "mean_frequency_by_element_cm-1": {"Er": 134, "Mn": 326, "O": 467}, "debye_temperature_of_the_mean_frequency_K": 749, "widest_gap_cm-1": 0, "zero_point_energy_meV_per_atom": 72.6, "vibrational_free_energy_meV_per_atom": {"50 K": 72, "100 K": 71, "200 K": 64, "298 K": 51, "600 K": -26, "1000 K": -183}, "vibrational_entropy_J_per_K_mol_atoms": {"50 K": 0.8, "100 K": 3.5, "200 K": 10.3, "298 K": 16.7, "600 K": 31.4, "1000 K": 43.4}, "isochoric_heat_capacity_J_per_K_mol_atoms": {"50 K": 2.0, "100 K": 6.2, "200 K": 13.8, "298 K": 18.3, "600 K": 22.9, "1000 K": 24.2}, "isochoric_specific_heat_at_298_K_J_per_g_K": 0.41, "mean_on_site_force_constant_N_per_m": {"Er": 209, "Mn": 418, "O": 228}, "rms_displacement_along_one_axis_at_298_K_Å": {"Er": 0.06, "Mn": 0.056, "O": 0.071}, "rms_displacement_along_one_axis_at_0_K_Å": {"Er": 0.029, "Mn": 0.035, "O": 0.052}, "rms_displacement_by_axis_at_298_K_Å": {"Er": {"a": 0.064, "b": 0.056, "c": 0.06}, "Mn": {"a": 0.062, "b": 0.054, "c": 0.051}, "O": {"a": 0.076, "b": 0.071, "c": 0.064}}}, "ground_state": {"method": "r²SCAN+U", "program": "our DFT code", "energy_above_hull_meV_per_atom": 0, "magnetic_order_without_4f_moments": "antiferromagnetic"}, "notes_on_the_results": {"notes": ["The zone's boundary is listed only where a wave doubles the cell. The softest mode there has 57% of its kinetic energy on Er, 24% on Mn and 19% on O, and moves the atoms mostly along a. Er moves furthest.", "The spectrum has no gap wider than 6 cm⁻¹.", "The forces are those of its calculated antiferromagnetic order at 0 K."]}, "run_times": {"this_property": ["Our DFT code, r²SCAN+U single point, 238 runs (spin-polarised): from 49 s (64 atoms, 48 k-points) to 7.4 min (128 atoms, 24 k-points) on 16 vCPUs, summing to 14 h.", "Our DFT code, PBEsol+U single point, 2 runs (64 atoms, 12 k-points, spin-polarised): 3.4 to 4.4 min each on 4 vCPUs (Intel Xeon).", "Our DFT code, PBEsol+U single point (64 atoms, 64 k-points, spin-polarised): 2.3 min on 16 vCPUs (Intel Xeon).", "Our DFT code, PBEsol+U search for the lowest filling of the orbitals (64 atoms, 6 k-points, spin-polarised, light settings): 75 s on 4 vCPUs (Intel Xeon).", "Our DFT code, PBEsol+U relaxation (64 atoms, 12 k-points, spin-polarised, 6 steps): 4.5 min on 16 vCPUs (AMD EPYC).", "Our DFT code, PBEsol+U single point with band energies, 3 runs (64 atoms, 64 k-points, spin-polarised): from 5.4 min (bands at 31 k-points) to 8.2 min (bands at 20 k-points) on 16 vCPUs, summing to 20 min.", "Our DFT code, PBEsol+U DFPT permittivity and Born charges with their ground state (64 atoms, 24 k-points, 96-point k-mesh for the field's response in a reduced basis, spin-polarised): 41 min on 32 vCPUs (Intel Xeon).", "phonopy, phonon spectrum and thermal properties from given force constants (32 atoms): 7 s on 4 vCPUs (AMD EPYC).", "phonopy, phonon density of states from given force constants (32 atoms): 3 s on 4 vCPUs (AMD EPYC).", "phonopy, phonon dispersion from given force constants (32 atoms): 2 s on 4 vCPUs (AMD EPYC).", "Together these used 257 vCPU-hours."]}}